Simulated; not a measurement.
{"formula": "Gd2UN4", "space_group": "Pbam", "property": "Mössbauer parameters", "of": {"nucleus": "155Gd"}, "method": {"name": "r²SCAN", "program": "dft", "known_error": "In our tests its isomer shifts missed 17 measured ones by 0.02 mm/s on average, of a range of 0.7."}, "notes": ["The parameters are for atoms at rest. Velocities are for the γ ray of 86.5 keV. The coupling is eQVzz, for the ground level's tabulated quadrupole moment Q of +1270 mb (Stone, IAEA, INDC(NDS)-0833, 2021).", "The isomer shift is against a source in SmPd₃, from the density at the nucleus by a straight line that is fitted to the measured shifts of 17 sites. Thirteen of those sites are in closely related silicides, and none is in an oxide. In our tests on three metals, Vzz was 0.4 to 1.6 times the measured one.", "Spin–orbit coupling is left out, which can move the gradients at and beside Gd and U. In our tests it moved some heavy elements' by next to nothing, and Bi's in Bi₂Se₃ by over half.", "The gradients are those of the magnetic state, whose order, uneven filling of the orbitals or slight distortion can give a site a gradient or an asymmetry that the structure's symmetry forbids.", "The remaining notes are on the crystal's structure and ground state.", "In our tests against measurement, r²SCAN bound U₂N₃ too strongly, by 0.12 to 0.15 eV per atom, though it had UN's formation energy right.", "The gap in r²SCAN is typically 20 to 30% too narrow, by our tests.", "With spin–orbit coupling a gap in r²SCAN is usually too narrow, so it needn't be nearer the real one than the gap without.", "r²SCAN can choose the wrong magnetic order, or give one to a crystal that really has none."], "structure": {"cell": {"a": 5.856, "b": 9.808, "c": 3.552}, "sites": [["Gd", "4g", 0.0638, 0.3228, 0], ["U", "2b", 0, 0, 0.5], ["N", "4g", 0.2297, 0.0439, 0], ["N", "4h", 0.1431, 0.808, 0.5]], "relaxed_in": "r²SCAN", "starting_structure": "a guess, made by putting other elements into another crystal's structure, and relaxing or resizing it with learned potentials"}, "values": {"sites": {"Gd": {"isomer_shift_mm_per_s": 0.49, "quadrupole_coupling_mm_per_s": -5.14, "Vzz_1e21_V_per_m2": -11.7, "asymmetry": 0.05, "Vzz_axis": "at 46° to its shortest bond (to N)"}}}, "ground_state": {"method": "r²SCAN", "program": "dft", "energy_above_hull_meV_per_atom": 0, "magnetic_order": "antiferromagnetic"}, "notes_on_the_results": {"notes": ["No hyperfine field is given, since in our tests at Eu and Gd its contact part was 3 to 8 times the whole measured field."]}, "run_times": {"this_property": ["r²SCAN single point with electric field gradients (14 atoms, 180 k-points, spin-polarised): 62 s on 16 vCPUs (Intel Xeon)."]}}